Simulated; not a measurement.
{"formula": "Li3Cu4SnO8", "space_group": "C2/m", "property": "magnetic ground state among collinear orders", "method": {"name": "r²SCAN", "program": "dft", "known_error": "On oxides and halides that come out as metals without a U in our tests, it told rightly whether a magnet has a net moment or is an antiferromagnet in 25 of 44, and gave moments to 32 of 38 that have no magnetic order. Its competing phases and elements may have used any of our builds. Put on one zero, their energies agreed within 0.13 meV per atom in nine of ten, but about one magnetic run in fifty ended in another state."}, "notes": ["The moments are spins alone, and a site's is that within a sphere whose radius is about 0.4 of its atom's shortest bond.", "A label such as Cu1 counts that element's sites, in the structure's order.", "The values with spin–orbit coupling rest on a further run, with no atom moved and the spins started along c. All the others leave it out.", "Without a U, r²SCAN can turn an insulating oxide or halide with moments into a metal.", "r²SCAN can give a metal moments that are too large, or that the real one lacks, and can choose the wrong order."], "caution": "Some of these results are doubtful; see the notes after them.", "structure": {"cell": {"a": 10.945, "b": 5.725, "c": 5.731, "beta": 120.13}, "sites": [["Li", "2a", 0, 0, 0], ["Li", "4f", 0.25, 0.25, 0.5], ["Cu", "2b", 0, 0.5, 0], ["Cu", "2c", 0, 0, 0.5], ["Cu", "4e", 0.25, 0.25, 0], ["Sn", "2d", 0, 0.5, 0.5], ["O", "4i", 0.2025, 0, 0.7374], ["O", "4i", 0.28, 0, 0.2507], ["O", "8j", 0.0257, 0.2639, 0.2588]], "relaxed_in": "r²SCAN", "starting_structure": "a calculated one from the Materials Project"}, "values": {"magnetic_order": "antiferromagnetic", "kind_of_order_is_decided_in_this_method": false, "net_moment_μB_per_formula_unit": 0.0, "site_moments_μB": {"Cu1": [0.3, -0.3], "Cu2": [0.58, -0.58], "Cu3": [0.53, -0.53], "O1": [0.21, -0.21, 0.04, -0.04], "O2": [0.11, -0.11]}, "with_spin_orbit": {"sizes_of_spin_moments_μB": {"Cu": {"from": 0.31, "to": 0.56}, "O": {"from": 0.0, "to": 0.2}}}, "without_it_on_the_same_k_points": {"sizes_of_spin_moments_μB": {"Cu": {"from": 0.32, "to": 0.57}, "O": {"from": 0.0, "to": 0.2}}}, "list_of_orders": [{"order": "the ground state's order (spins opposed in none of the Cu3–Cu3 pairs at 2.86 Å, half of the Cu1–Cu3 pairs at 3.09 Å, half of the Cu2–Cu3 pairs at 3.14 Å, all of the Cu1–Cu2 pairs at 4.05 Å, none at 4.73 Å and half of the Cu2–Cu3 pairs at 5.07 Å)", "energy_meV_per_magnetic_atom": -2.2}, {"order": "spins opposed in none of the Cu3–Cu3 pairs at 2.86 Å, all of the Cu1–Cu3 pairs at 3.09 Å, none of the Cu2–Cu3 pairs at 3.14 Å, all of the Cu1–Cu2 pairs at 4.05 Å, all at 4.73 Å and none of the Cu2–Cu3 pairs at 5.07 Å", "energy_meV_per_magnetic_atom": 0}, {"order": "spins opposed in none of the Cu3–Cu3 pairs at 2.86 Å, none of the Cu1–Cu3 pairs at 3.09 Å, all of the Cu2–Cu3 pairs at 3.14 Å, all of the Cu1–Cu2 pairs at 4.05 Å, all at 4.73 Å and all of the Cu2–Cu3 pairs at 5.07 Å", "energy_meV_per_magnetic_atom": 2.4}]}, "ground_state": {"method": "r²SCAN", "program": "dft", "energy_above_hull_meV_per_atom": 53}, "notes_on_the_results": {"notes": ["By their coarse meshes of k-points, the list's energies can be several meV off.", "The magnetic order is undecided, since the lowest states are too close to rank with confidence. One of them has a net moment of 2.2 μB per formula unit, and the values are for another. Spins are parallel out to 2.86 Å, and opposed in half of the Cu1–Cu3 pairs at 3.09 Å and in half of the Cu2–Cu3 pairs at 3.14 Å. The spins form (1 0 −1) layers 1.4 Å apart, two up and two down. The pairs that O bridges at over 140° are Cu–O–Cu at 4.05 Å (166°), all opposed.", "This is the lowest state found from 15 collinear starts. The list's distances and energies, per Cu, are from rougher runs with fewer k-points, on the structure relaxed from parallel spins. With the two compared states relaxed and with the full k-points, this state lies 2.7 meV per Cu below the state that parallel spins led to. Some spins of a parallel start turned over by themselves, so there is no relaxed parallel state to compare with. The list leaves out further states, from +14.7 up.", "In its magnetic order, a distortion shifts atoms by up to 0.01 Å, which is averaged out in the structure that is given."]}}